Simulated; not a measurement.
{"formula": "Er2Si2O7", "space_group": "C2/m", "property": "band gap under pressure", "method": {"name": "r²SCAN, from cells of slightly less and more volume with the shape and atoms relaxed, at 0 K", "program": "our DFT code", "known_error": "In our tests of r²SCAN on nine mostly stiff crystals without moments, the gap's dE/d ln V was on average 1.0 eV from the measured one and its dE/dP 7 meV per GPa, though a soft crystal's error per GPa can be many times that; none of those tests used our PAW files with 4f in the core."}, "notes": ["The remaining notes are on the crystal's structure and ground state.", "Er is calculated as trivalent, with its 4f electrons held in the core, so their moment and levels are left out. Its PAW file is pslibrary's, regenerated with an added f projector that was set by agreement with VASP.", "The gap in r²SCAN is usually too narrow, but the 4f levels that are left out, above all Pr's and Tb's, can really lie inside a wide gap, and make the real one narrower still."], "caution": "Some of these results are doubtful; see the notes after them.", "structure": {"cell": {"a": 6.809, "b": 8.89, "c": 4.724, "beta": 101.92}, "sites": [["Er", "4g", 0, 0.3069, 0], ["Si", "4i", 0.2195, 0, 0.4122], ["O", "2c", 0, 0, 0.5], ["O", "4i", 0.3826, 0, 0.7155], ["O", "8j", 0.2366, 0.1505, 0.2209]], "relaxed_in": "r²SCAN", "starting_structure": "a calculated one from the Materials Project"}, "values": {"gap_slope_with_pressure_meV_per_GPa": null, "gap_slope_with_log_volume_eV": null, "least_direct_gap_slope_with_log_volume_eV": null, "hydrostatic_bulk_modulus_GPa": 154}, "ground_state": {"method": "r²SCAN", "program": "our DFT code", "energy_above_hull_meV_per_atom": 0, "band_gap_eV": 5.44, "magnetic_order_without_4f_moments": "none"}, "notes_on_the_results": {"notes": ["With 2% less and more volume (steps of 0.02 in ln V), and the shape and atoms relaxed, the pressure changes by +3.14 and −3.00 GPa, which is a bulk modulus of 154 GPa. Each 1% of volume changes a by 0.19%, b by 0.48% and c by 0.37%, and the angles too.", "The r²SCAN gap changes by +66 meV when squeezed and by −76 meV when stretched. Those make no single slope. The squeezed side alone gives a dE/d ln V of −3.32 eV and the stretched side −3.79, and neither counts as a result.", "The least direct gap changes by +66 meV when squeezed and by −76 meV when stretched. Those make no single slope. The squeezed side alone gives a dE/d ln V of −3.32 eV and the stretched side −3.79, and neither counts as a result."]}, "run_times": {"this_property": ["Our DFT code, r²SCAN relaxation in a fixed cell, 9 runs (11 atoms, 288 k-points): from 8 s to 22 s (both of those: 2 steps) on 16 vCPUs (AMD EPYC), summing to 2.2 min.", "Our DFT code, r²SCAN single point with band energies, 3 runs (11 atoms, 75 k-points): from 9 s (bands at 74 k-points) to 11 s (bands at 67 k-points) on 4 vCPUs (AMD EPYC), summing to 30 s.", "Together these used 37 vCPU-minutes."]}}